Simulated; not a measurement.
{"material": "amorphous SiO₂/largely crystalline HfO₂ with an oxide layer of 75% Al and 25% Ti", "family": "dipole layers between amorphous silica and largely crystalline hafnia", "design": {"dopant": "Al", "codopant": "Ti", "share": 25}, "added_cations_1e14_per_cm2": {"Al": 5.44, "Ti": 1.81}, "method": "Learned potentials made this structure. NEP89 quenched the two films, and PET-MAD relaxed them, and then, with every mass set to 25 u, melted the middle of the stack at 5000 K, held it at 3200 K for 4.5 ps, cooled it to 1400 K in 9 ps and then to 100 K, and relaxed it. r²SCAN at 500 eV (PAW, Γ point, dipole correction) then relaxed it for up to 12 steps, towards 0.12 eV/Å. Atoms tagged 0 stayed where the potentials put them, and those tagged 2 moved as one body. The undoped stacks' and crystalline oxides' values were calculated beforehand in the DFT code, with the same PAW files. A threshold shift is the vacuum step of a blank, which is the same stack with a layer of HfO₂, less this stack's.", "check_against_measurements": "This method missed its check: for six elements, differences between mean shifts were 0.32 V off, where 0.25 was allowed and predicting no change gives 0.44. That supports a large change's direction, and not its size. The other quantities are unchecked. Measured with Al alone, in other stacks: +40 mV for each 10¹⁴/cm² (Suarez-Segovia et al., IEEE Electron Device Letters), and +0.12 V for 0.56 nm of its oxide (Zheng et al., IEEE Transactions on Electron Devices, 2022). Measured with Ti alone, in other stacks: about +0.25 V for 1 nm of its oxide (Maeng et al., Applied Physics Letters 96, 082905, 2010).", "limits": "There is no silicon channel, gate metal or fixed charge, and the layer was put at the interface by hand. The potentials have no explicit long-range electrostatics. PET-MAD's energies favour large dipoles more than r²SCAN's do, so it probably exaggerates differences between layers. The slab's free faces can set its gap. The melt's height is fixed by an assumed volume for each oxide, which the added thickness mostly repeats.", "note": "This is one small glass. Its step scatters from glass to glass by 0.6 to 1.2 V, depending on the layer, so only the mean of many is a prediction. A state's shares are as the DFT code divides it among the atoms, and another division would give other shares.", "zero_of_the_shifts": "The blank only adds HfO₂ to HfO₂, which should shift nothing, yet its vacuum step lies 0.26 ± 0.05 V from that of the stack with no layer, for an unknown cause. So the zero of these shifts is unsure by about that much, and those from the blank were mostly more negative than the measured ones.", "threshold_shift_of_all_cells_V": {"mean": 0.167, "standard_error": 0.069, "cells": 128, "mean_from_the_stack_with_no_layer": 0.431}, "r2SCAN": {"vacuum_step_hafnia_less_silica_eV": -1.622, "slab_gap_eV": 3.479, "highest_filled_state_shares": {"Si": 0.02, "O": 0.95, "Hf": 0.0, "Al": 0.01, "Ti": 0.01}, "lowest_empty_state_shares": {"Si": 0.01, "O": 0.21, "Hf": 0.01, "Al": 0.01, "Ti": 0.76}, "threshold_shift_V": 0.021, "largest_force_left_eV_per_angstrom": 0.041, "dopants": {"Al": {"effective_coordination_number": 3.88, "oxygen_bond_angstrom": 1.772, "share_of_its_oxygens_on_Si": 0.33, "share_of_its_oxygens_on_Hf": 0.5}, "Ti": {"effective_coordination_number": 3.97, "oxygen_bond_angstrom": 1.838, "share_of_its_oxygens_on_Si": 0.62, "share_of_its_oxygens_on_Hf": 0.25}}, "Si_O_Si_bridges": 42, "oxygens_on_one_Si": 12, "O_O_bonds": 0}, "structure_from_the_learned_potentials": {"cell_angstrom": [10.5, 10.5, 28.0], "elements": "Si Si Si Si O Si O O O O O O O O Si O Si O O O O Si Si O Si O Si Si O Si O Si O O Si O O Si Si O Si O O O Si O Si O O O O O O O O Si O O O Si O O O O O O Si O O O Si O O O O Hf Hf Hf O O Hf O Hf O Hf O O Hf O O Hf Hf O O Hf Hf O O Hf Hf O O O O Hf O O Hf O Hf O O Hf O O O O O O O Hf O O O O Hf Hf O O O O O Hf Hf O O O O O O O O Hf Hf O O O Al O O O O Ti Ti O Al O Al O O Al Al O O Al", "tags": "101101010100101010011001100100000010100100011100110111110010110101011110122222222111122111122121111111221112212121212212111211212211122212122222111111111111111111111", "positions_angstrom": [[7.483, 2.957, 14.528], [0.029, 0.477, 6.011], [4.36, 1.216, 10.778], [1.411, 0.963, 9.622], [0.359, 4.674, 5.371], [10.08, 3.401, 10.445], [9.82, 3.483, 7.393], [0.154, 0.386, 11.956], [0.684, 6.24, 7.581], [7.984, 0.008, 12.208], [0.181, 1.954, 5.359], [3.672, 9.9, 7.663], [10.255, 7.15, 10.043], [10.15, 7.222, 5.382], [4.49, 3.935, 9.315], [7.643, 7.976, 5.46], [10.352, 5.962, 8.952], [6.54, 6.491, 7.258], [8.519, 3.264, 5.091], [4.939, 0.005, 9.888], [9.652, 8.547, 12.092], [5.299, 6.483, 8.27], [2.772, 0.63, 7.061], [4.326, 4.138, 12.67], [9.336, 10.043, 11.501], [7.267, 3.893, 7.313], [9.726, 9.904, 8.531], [3.176, 4.952, 11.793], [4.418, 3.445, 7.762], [9.18, 8.419, 5.887], [9.658, 9.838, 5.211], [4.358, 3.107, 6.192], [4.987, 6.878, 5.18], [2.139, 1.494, 8.289], [0.363, 4.615, 12.974], [1.559, 10.446, 6.219], [2.142, 9.039, 12.533], [0.732, 6.16, 5.951], [6.57, 6.749, 5.67], [5.267, 8.021, 8.807], [3.713, 6.039, 5.842], [9.44, 8.628, 7.506], [3.912, 6.239, 7.446], [4.898, 2.566, 10.075], [4.246, 9.242, 9.109], [3.181, 6.556, 11.905], [8.556, 4.02, 8.268], [9.779, 0.637, 7.455], [4.658, 1.342, 12.342], [0.019, 6.134, 12.528], [2.232, 6.563, 5.449], [0.376, 2.085, 10.035], [5.476, 5.255, 9.323], [8.072, 6.495, 11.692], [8.613, 3.276, 9.707], [9.597, 7.043, 11.547], [7.074, 5.351, 5.02], [8.817, 5.601, 8.591], [9.966, 3.595, 12.044], [9.993, 3.36, 5.782], [0.388, 4.664, 9.788], [2.614, 0.93, 10.834], [3.708, 4.437, 5.494], [0.762, 10.029, 9.209], [3.584, 1.677, 6.103], [1.874, 4.313, 12.497], [7.146, 3.866, 5.688], [3.241, 4.473, 10.221], [3.248, 8.602, 10.218], [8.879, 9.994, 9.892], [3.333, 8.205, 11.836], [5.812, 2.971, 5.458], [4.043, 2.776, 18.912], [0.632, 6.64, 22.927], [7.636, 6.64, 22.92], [4.136, 0.021, 21.45], [5.885, 2.686, 22.55], [7.635, 0.023, 21.451], [5.885, 4.156, 21.158], [9.387, 6.685, 20.965], [9.384, 2.685, 22.557], [5.843, 0.157, 17.393], [4.187, 9.372, 17.488], [7.714, 5.452, 19.272], [9.813, 7.907, 15.286], [5.886, 6.684, 20.965], [9.386, 4.156, 21.166], [4.101, 4.09, 17.32], [2.294, 8.308, 17.527], [8.243, 3.464, 15.878], [7.511, 9.39, 17.658], [7.636, 5.271, 21.447], [7.631, 3.833, 22.978], [0.684, 6.063, 19.214], [0.635, 5.273, 21.453], [7.534, 4.082, 17.66], [5.838, 2.938, 17.226], [9.397, 5.471, 17.157], [0.194, 3.93, 16.523], [2.404, 1.546, 18.732], [2.956, 5.871, 16.912], [0.486, 1.886, 15.77], [2.382, 1.437, 20.968], [2.384, 9.409, 21.166], [9.232, 1.44, 18.888], [0.616, 0.657, 19.235], [5.927, 8.178, 17.279], [0.633, 0.023, 21.453], [5.887, 1.433, 20.967], [5.891, 6.811, 18.809], [2.381, 6.687, 20.969], [7.488, 2.66, 19.105], [4.135, 5.272, 21.449], [3.98, 8.398, 15.51], [4.137, 6.638, 22.923], [7.639, 7.96, 19.103], [9.384, 9.408, 21.161], [4.136, 3.831, 22.976], [4.005, 0.226, 19.251], [5.886, 9.405, 21.161], [5.758, 1.602, 18.791], [7.609, 0.126, 19.323], [5.887, 5.367, 17.375], [0.634, 1.391, 22.928], [9.678, 3.126, 18.036], [9.3, 6.713, 18.728], [2.385, 2.685, 22.553], [1.915, 3.302, 17.567], [7.634, 9.082, 22.978], [0.632, 9.083, 22.978], [8.847, 0.495, 17.109], [5.916, 2.533, 14.482], [2.58, 6.759, 18.831], [2.384, 7.936, 22.554], [4.136, 9.08, 22.977], [0.635, 3.833, 22.98], [5.882, 6.631, 13.971], [7.635, 1.39, 22.927], [4.1, 5.434, 19.26], [4.134, 1.389, 22.922], [2.385, 4.158, 21.164], [9.384, 1.436, 20.971], [5.885, 7.934, 22.55], [9.384, 7.934, 22.551], [7.614, 4.135, 13.452], [2.838, 0.635, 16.933], [6.635, 9.363, 14.696], [5.298, 8.302, 14.212], [4.227, 8.02, 19.078], [8.553, 6.714, 14.495], [2.488, 1.228, 13.852], [9.277, 8.203, 17.205], [7.381, 5.965, 13.346], [4.309, 2.624, 13.677], [4.678, 8.621, 12.606], [2.287, 1.67, 15.558], [1.121, 7.314, 15.154], [2.604, 7.397, 15.99], [8.265, 1.492, 14.433], [9.436, 9.827, 14.728], [9.555, 0.909, 15.559], [7.8, 10.304, 13.882], [0.248, 4.384, 14.567], [3.479, 3.045, 15.47], [1.814, 0.231, 12.513]]}, "structure_after_r2SCAN": {"cell_angstrom": [10.5, 10.5, 28.0], "elements": "Si Si Si Si O Si O O O O O O O O Si O Si O O O O Si Si O Si O Si Si O Si O Si O O Si O O Si Si O Si O O O Si O Si O O O O O O O O Si O O O Si O O O O O O Si O O O Si O O O O Hf Hf Hf O O Hf O Hf O Hf O O Hf O O Hf Hf O O Hf Hf O O Hf Hf O O O O Hf O O Hf O Hf O O Hf O O O O O O O Hf O O O O Hf Hf O O O O O Hf Hf O O O O O O O O Hf Hf O O O Al O O O O Ti Ti O Al O Al O O Al Al O O Al", "tags": "101101010100101010011001100100000010100100011100110111110010110101011110122222222111122111122121111111221112212121212212111211212211122212122222111111111111111111111", "positions_angstrom": [[7.092, 3.092, 14.221], [0.029, 0.477, 6.011], [4.245, 1.199, 10.783], [1.359, 0.984, 9.583], [0.359, 4.674, 5.371], [10.018, 3.406, 10.425], [9.82, 3.483, 7.393], [-0.119, 0.396, 11.9], [0.684, 6.24, 7.581], [7.643, -0.051, 11.974], [0.181, 1.954, 5.359], [3.672, 9.9, 7.663], [10.185, 7.24, 9.968], [10.15, 7.222, 5.382], [4.421, 3.95, 9.299], [7.643, 7.976, 5.46], [10.337, 5.993, 8.942], [6.54, 6.491, 7.258], [8.519, 3.264, 5.091], [4.851, -0.01, 9.913], [9.39, 8.54, 12.1], [5.299, 6.483, 8.27], [2.772, 0.63, 7.061], [4.155, 4.196, 12.51], [9.09, 10.034, 11.441], [7.267, 3.893, 7.313], [9.726, 9.904, 8.531], [3.008, 5.015, 11.658], [4.418, 3.445, 7.762], [9.18, 8.419, 5.887], [9.658, 9.838, 5.211], [4.358, 3.107, 6.192], [4.987, 6.878, 5.18], [2.139, 1.494, 8.289], [0.19, 4.682, 12.848], [1.559, 10.446, 6.219], [1.889, 9.039, 12.356], [0.732, 6.16, 5.951], [6.57, 6.749, 5.67], [5.253, 8.015, 8.835], [3.713, 6.039, 5.842], [9.44, 8.628, 7.506], [3.912, 6.239, 7.446], [4.733, 2.57, 10.089], [4.209, 9.23, 9.088], [3.01, 6.613, 11.8], [8.556, 4.02, 8.268], [9.779, 0.637, 7.455], [4.513, 1.333, 12.347], [-0.216, 6.149, 12.344], [2.232, 6.563, 5.449], [0.349, 2.118, 10.004], [5.443, 5.248, 9.332], [7.848, 6.561, 11.379], [8.563, 3.261, 9.69], [9.381, 7.081, 11.393], [7.074, 5.351, 5.02], [8.817, 5.601, 8.591], [9.836, 3.559, 12.018], [9.993, 3.36, 5.782], [0.325, 4.701, 9.823], [2.501, 0.906, 10.817], [3.708, 4.437, 5.494], [0.727, 10.037, 9.226], [3.584, 1.677, 6.103], [1.711, 4.39, 12.387], [7.146, 3.866, 5.688], [3.118, 4.542, 10.091], [3.094, 8.595, 10.07], [8.787, 9.953, 9.817], [3.126, 8.255, 11.688], [5.812, 2.971, 5.458], [3.547, 2.872, 18.573], [0.079, 6.769, 22.523], [7.082, 6.769, 22.516], [3.582, 0.15, 21.046], [5.331, 2.815, 22.146], [7.082, 0.152, 21.047], [5.331, 4.285, 20.753], [8.834, 6.814, 20.56], [8.831, 2.814, 22.153], [5.279, 0.29, 16.968], [3.633, 9.507, 17.148], [7.173, 5.61, 18.894], [9.355, 8.066, 14.799], [5.333, 6.813, 20.56], [8.832, 4.286, 20.762], [3.624, 4.232, 17.032], [1.767, 8.435, 17.121], [7.863, 3.579, 15.562], [6.956, 9.512, 17.137], [7.082, 5.4, 21.043], [7.078, 3.962, 22.573], [0.143, 6.189, 18.788], [0.082, 5.402, 21.049], [7.047, 4.206, 17.332], [5.349, 3.086, 16.91], [8.834, 5.574, 16.837], [-0.27, 4.098, 16.325], [1.878, 1.675, 18.395], [2.443, 6.003, 16.532], [0.035, 2.056, 15.477], [1.828, 1.566, 20.564], [1.83, 9.538, 20.762], [8.698, 1.515, 18.499], [0.082, 0.736, 18.862], [5.356, 8.294, 16.886], [0.08, 0.152, 21.049], [5.333, 1.562, 20.563], [5.369, 6.957, 18.414], [1.828, 6.816, 20.565], [6.986, 2.77, 18.75], [3.582, 5.401, 21.044], [3.522, 8.513, 15.148], [3.583, 6.767, 22.519], [7.105, 8.115, 18.637], [8.83, 9.537, 20.757], [3.582, 3.96, 22.572], [3.478, 0.338, 18.883], [5.332, 9.534, 20.756], [5.26, 1.705, 18.403], [7.046, 0.233, 18.89], [5.388, 5.503, 17.005], [0.081, 1.52, 22.524], [9.195, 3.235, 17.775], [8.76, 6.884, 18.31], [1.831, 2.814, 22.149], [1.43, 3.441, 17.311], [7.08, 9.211, 22.574], [0.078, 9.212, 22.574], [8.305, 0.648, 16.695], [5.532, 2.701, 14.382], [2.042, 6.897, 18.426], [1.83, 8.065, 22.15], [3.582, 9.209, 22.573], [0.082, 3.962, 22.576], [5.56, 6.732, 13.708], [7.082, 1.52, 22.523], [3.552, 5.553, 18.867], [3.581, 1.518, 22.518], [1.832, 4.287, 20.76], [8.831, 1.565, 20.566], [5.332, 8.063, 22.146], [8.83, 8.063, 22.146], [7.215, 4.19, 13.073], [2.308, 0.754, 16.612], [6.352, 9.424, 14.604], [4.978, 8.374, 14.048], [3.683, 8.142, 18.713], [8.195, 6.677, 14.146], [2.17, 1.313, 13.641], [8.747, 8.308, 16.72], [7.012, 6.027, 12.982], [3.966, 2.7, 13.536], [4.457, 8.768, 12.421], [1.815, 1.834, 15.279], [0.65, 7.488, 14.774], [2.132, 7.523, 15.597], [7.83, 1.628, 14.063], [9.048, 10.024, 14.399], [9.122, 1.092, 15.215], [7.378, 10.43, 13.642], [0.048, 4.55, 14.429], [3.033, 3.17, 15.217], [1.556, 0.224, 12.394]]}, "run_times": ["melt and quench of 2 cells with the learned potential PET-MAD, 64 runs (165 atoms): 2,324 to 6,083 s each on 4 vCPUs (AMD EPYC, Intel Xeon).", "r²SCAN relaxation, 128 runs (165 atoms): 109 to 715 s each on 16 vCPUs (AMD EPYC, Intel Xeon).", "HSE06 single point, 4 runs (165 atoms): 461 to 932 s each on 16 vCPUs (AMD EPYC, Intel Xeon)."]}